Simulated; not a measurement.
{"formula": "Sr3MnTiO7", "space_group": "I4mm", "property": "magnetocrystalline anisotropy and orbital moments", "method": {"name": "r²SCAN with spin–orbit coupling, in the projected form, by second variation", "program": "dft", "known_error": "On insulators with first-row d³ or high-spin d⁵ ions in our tests, it missed the measured anisotropy by up to 0.35 meV per magnetic atom. On eight of those in the DFT code, second variation missed by up to 0.13 meV, which was half of that crystal's measured value, and gave the wrong sign for one with a tiny anisotropy. r²SCAN has no unique form for spins that can tilt. On 60 random magnets with small cells, in the DFT code but with older PAW data and coarser k-meshes, the spin–orbit part in its multicollinear form, which we trust less, differed from the projected form's by a median of 21%, and had the other sign for 6. In the projected form, second variation came within 10% of self-consistent runs for 56 of the 58 of those that had both."}, "notes": ["In the calculated order, spins are opposed in all of the Mn–Mn pairs at 3.85 Å and in none at 5.45 Å. The real crystal's pattern can be another.", "Spin–orbit coupling is added to the collinear state by second variation. In r²SCAN the spin moments within atomic spheres are Mn ±2.44 μB. This calculation leaves out the U, so its moments and gap differ from the ground state's. Without spin–orbit coupling, and on a rough k-mesh, the gap is about 1.0 eV.", "The anisotropy is for 0 K, and includes the dipolar energy. We haven't tested the orbital moments against measurements.", "An element's sites are numbered as they come in the structure.", "The remaining notes are on the crystal's structure and ground state.", "In our tests on oxides, the gap in r²SCAN with a U missed measured ones by 0.5 eV on average, and was about as often too wide as too narrow.", "r²SCAN+U can choose the wrong magnetic order, or give one to a crystal that really has none."], "values": {"anisotropy_constant_MJ_per_m3": 0.025, "anisotropy_energy_meV_per_magnetic_atom": 0.023, "easy_axis": "c", "direction_is_clear_of_the_known_error": false, "orbital_moments_μB": {"spins along c": {"Mn": -0.017, "O1": 0.0}, "spins along [1 −1 0]": {"Mn": -0.014, "O1": 0.003}}}, "structure": {"cell": {"a": 3.854, "c": 20.213}, "sites": [["Sr", "2a", 0, 0, 0], ["Sr", "2a", 0, 0, 0.1797], ["Sr", "2a", 0, 0, 0.3682], ["Mn", "2a", 0, 0, 0.5853], ["Ti", "2a", 0, 0, 0.7792], ["O", "2a", 0, 0, 0.4912], ["O", "2a", 0, 0, 0.6799], ["O", "2a", 0, 0, 0.8763], ["O", "4b", 0, 0.5, 0.0865], ["O", "4b", 0, 0.5, 0.2782]], "relaxed_in": "r²SCAN+U (U = 1.7 eV on Mn and 1.4 eV on Ti)", "starting_structure": "a calculated one, made by putting other elements into a structure from the Materials Project or the Crystallography Open Database and relaxing it with the learned potential PET-OMat"}, "ground_state": {"method": "r²SCAN+U", "program": "dft", "energy_above_hull_meV_per_atom": 11, "magnetic_order": "antiferromagnetic"}, "notes_on_the_results": {"notes": ["The easiest direction comes out as c. Spins along [1 −1 0] cost 0.0232 meV per magnetic atom more, and along [110], the hardest, 0.0233. The barrier between the first two is K = 0.0248 MJ/m³, to within about 0.0001 from the k-points and their smearing. K is less than semilocal functionals usually miss by in an insulator, so which direction is easier isn't settled. The order has less symmetry than the crystal, and this is for the domain whose spins are reversed by the shortest step along [1 −1 1] and kept by that along [111].", "In meV per magnetic atom, the energy along [1 −1 0] less that along c is made of +0.0068 from spin–orbit coupling in second variation and +0.0164 from the dipolar fields between the atoms (without a sample's shape). Half the change in each element's spin–orbit energy is Sr −0.0027, Mn +0.0148, Ti −0.0003, O −0.0040. That splits what two elements cause together equally between them, and would add up to the first part if second order were exact.", "Orbital moments are means over a site's atoms, projected on orthogonalised (Löwdin) atomic orbitals, in second variation, and positive where parallel to the atom's spin.", "The dipolar part is summed over the spin density of the run without spin–orbit coupling. It leaves out each atom's field on itself, taking an atom to be all the points that lie nearest to it. With touching spheres as the atoms, it would be +0.0153 meV per magnetic atom, in place of +0.0164.", "In its projected form, r²SCAN sees the spin density only along the direction that is being tested, so a tilt of the spins away from that direction has no exchange field.", "The finest k-mesh has 600 points, with a smearing of 0.05 eV. The directions are compared by their free energies at that smearing. The PAW data and the cutoff, of 594 eV, are the defaults of the DFT code."]}, "run_times": {"this_property": ["r²SCAN single point (24 atoms, 75 k-points, spin-polarised): 2.1 min on 4 vCPUs (Intel Xeon).", "NumPy and SciPy, dipolar sum over the spin density: 41 s on 4 vCPUs (Intel Xeon).", "r²SCAN single point with force-theorem magnetic anisotropy, continued from the converged state (24 atoms, 75 k-points, 600-point k-mesh for the non-self-consistent bands, spin-polarised): 19 min on 4 vCPUs (Intel Xeon).", "Together these used 88 vCPU-minutes."]}}